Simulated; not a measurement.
{"formula": "InAl3N4", "space_group": "Cm", "property": "point defect", "of": {"defect": "In on Al's site", "site": ["Al", "2a", 0.7546, 0, 0.0932]}, "method": {"name": "DD-RSH-CAM supercell at one k-point, with the atoms held where r²SCAN left them after a search in PBEsol, and corrected for its size", "program": "VASP 6.6.1, with our DFT code for the band gap and the permittivities, and pydefect 0.10.1 for the correction", "known_error": "This sort of defect wasn't checked systematically, but donors' levels deeper than 0.1 eV were 0.4 eV from measured ones on average, and anion vacancies' 0.2 eV."}, "notes": ["An electron that might trap itself beside it wasn't sought. Only the nearest neighbours are listed, so longer bonds may be left out.", "The remaining notes are on the crystal's structure and ground state.", "The gap in r²SCAN is typically 20 to 30% too narrow, by our tests."], "structure": {"cell": {"a": 11.774, "b": 3.202, "c": 5.575, "beta": 117.84}, "sites": [["In", "2a", 0, 0, 0], ["Al", "2a", 0.2443, 0, 0.5813], ["Al", "2a", 0.4968, 0, 0.5036], ["Al", "2a", 0.7546, 0, 0.0932], ["N", "2a", 0.2037, 0, 0.2049], ["N", "2a", 0.4232, 0, 0.734], ["N", "2a", 0.6861, 0, 0.6944], ["N", "2a", 0.9375, 0, 0.2983]], "relaxed_in": "r²SCAN", "starting_structure": "an ordered model of a disordered alloy, made by putting other elements into a structure from the Materials Project or the Crystallography Open Database and relaxing it with the learned potential PET-OMat"}, "values": {"host_band_gap_eV": 4.09, "stable_charges": [0], "transition_levels": []}, "ground_state": {"method": "r²SCAN", "program": "our DFT code", "energy_above_hull_meV_per_atom": 85, "magnetic_order": "none"}, "repeats": [{"of": "the study of a defect in DD-RSH-CAM", "report": ["Our DFT code repeated one DD-RSH-CAM run for each charge that counts, on the structure that was picked from VASP's runs, with its own PAW files. Counting from the valence-band top, it has no level in the gap. VASP's values are in brackets. The gap, the step from the supercell's k-point to the true valence-band top and the permittivity weren't repeated. Our DFT code's orbitals weren't examined, so VASP's runs decide which states count.", "VASP finds no donor level, and the states that our DFT code repeated give none. VASP finds no acceptor level, and the states that our DFT code repeated give none."], "run_times": {"this_calculation": ["Our DFT code, DD-RSH-CAM single point, 2 runs (72 atoms, 1 k-point): 89 to 98 s each on 16 vCPUs (AMD EPYC).", "Our DFT code, r²SCAN single point with band energies (8 atoms, 225 k-points, bands at 26 k-points): 8 s on 4 vCPUs (AMD EPYC).", "Together these used 50 vCPU-minutes."]}}], "notes_on_the_results": {"notes": ["Charges from +2 to −2 were calculated, in a supercell of 72 atoms whose images lie 9.6 Å apart. There, at one mean-value k-point, away from Γ, VASP relaxed 15 defect structures with PBEsol, and then, with r²SCAN, the best at each charge that the defect held. A relaxation stops, often at its first step in the second functional, once it is predicted to gain under 4 meV more in the first or 8 meV in the second, and that gain is counted. One that runs out of steps may have up to 50 meV left. The size correction (after Kumagai and Oba) uses a static permittivity of 8.7 to 9.7 by axis. Of three sites it is on the one that is lowest at a charge of 0, by 0.10 and 0.52 eV in PBEsol. Its other charges were started only there, and on another site its levels may differ.", "VASP then ran DD-RSH-CAM on one of the defect's structures and on the perfect cell, with the atoms held. Those are the states that were stable in r²SCAN or might become so, and the hybrid hasn't tested any other charge. The valence-band top is the perfect cell's highest level, moved by r²SCAN's step from its k-point to the true top, and the gap of 4.1 eV is DD-RSH-CAM's by our DFT code. DD-RSH-CAM's share of exact exchange falls from 100% at short range to 21% at long range, which is the inverse of the crystal's electronic permittivity, and is half way between at 0.3 Å.", "The defect is neutral at every Fermi level, with no level found in the gap. No positive state was found to be stable in the gap. No negative state was found to be stable in the gap.", "Counting from the valence-band top, the study from r²SCAN's energies, in HSE06's gap of 3.5 eV, has no level in the gap.", "At a charge of 0, it has 4 N at 2.11 to 2.17 Å, where Al had 4 N at 1.91 to 1.98 Å."]}, "run_times": {"this_property": ["Our DFT code, r²SCAN DFPT permittivity and Born charges with their ground state (8 atoms, 160 k-points, further k-points of its own for the field's response): 10 s on 16 vCPUs (AMD EPYC).", "Our DFT code, RPA@r²SCAN dielectric matrix at one q-point with its ground state (8 atoms, 6 k-points, 834 empty bands, 150 eV screening cutoff): 14 s on 4 vCPUs (AMD EPYC).", "Our DFT code, DD-RSH-CAM single point (8 atoms, 108 k-points): 23 s on 16 vCPUs (AMD EPYC).", "Our DFT code, DD-RSH-CAM's screened stand-in single point with band energies (8 atoms, 108 k-points, bands at 1 k-point): 37 s on 16 vCPUs (AMD EPYC).", "Our DFT code, r²SCAN single point (8 atoms, 96 k-points): 5 s on 4 vCPUs (AMD EPYC).", "Our DFT code, HSE06 single point with band energies (8 atoms, 108 k-points, bands at 1 k-point): 18 s on 16 vCPUs (AMD EPYC).", "Our DFT code, r²SCAN single point with band energies (8 atoms, 225 k-points, bands at 4 k-points): 6 s on 4 vCPUs (AMD EPYC).", "Our DFT code, r²SCAN DFPT Γ-point phonons, permittivity and Born charges with their ground state (8 atoms, 160 k-points, further k-points of its own for the field's response): 17 s on 16 vCPUs (AMD EPYC).", "pydefect, finite-size charge corrections, 16 runs: 2 to 3 s each on 4 vCPUs (Intel Xeon), summing to 33 s.", "Its runs, timed or not, include those on the perfect crystal, and the semilocal search for the defect's structures."]}}